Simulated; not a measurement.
{"formula": "Rb2ZnGeS4", "space_group": "Fddd", "property": "refractive index and optical absorption", "method": {"name": "r²SCAN+rVV10 by independent particles, moved to HSE06's gap, without excitons, local fields, phonons or spin–orbit coupling", "program": "dft", "known_error": "In our tests on 54 crystals with direct gaps over 1.2 eV, it missed the refractive index measured below the gap by 3% on average, while Abbe numbers were about a quarter too high, and absorption near the edge was often only half the measured."}, "notes": ["The remaining notes are on the crystal's structure and ground state.", "The gap in r²SCAN+rVV10 is typically 20 to 30% too narrow, by our tests."], "structure": {"origin_choice": 2, "cell": {"a": 5.882, "b": 13.15, "c": 22.743}, "sites": [["Rb", "16g", 0.125, 0.125, 0.444], ["Zn", "8a", 0.125, 0.125, 0.125], ["Ge", "8b", 0.125, 0.125, 0.625], ["S", "32h", 0.107, 0.2812, 0.9297]], "relaxed_in": "r²SCAN+rVV10", "starting_structure": "a calculated one from the Alexandria database"}, "values": {"refractive_index_at_long_wavelengths": 1.99, "electronic_permittivity": 3.98, "refractive_index_at_589_nm": 2.06, "refractive_index_at_589_nm_by_polarisation": {"along a": 2.13, "along b": 2.01, "along c": 2.03}, "birefringence_at_long_wavelengths": 0.109, "birefringence_at_589_nm": 0.119, "abbe_number": 23, "onset_of_direct_absorption_at_1_per_μm_eV": 4.16, "onset_above_band_gap_eV": 0.12, "onset_of_direct_absorption_at_10_per_μm_eV": 4.42, "direct_absorption_at_589_nm_per_μm": 0, "efficiency_of_an_ideal_solar_cell_0.5_μm_thick_by_direct_absorption_percent": 0.0}, "ground_state": {"method": "r²SCAN+rVV10", "program": "dft", "energy_above_hull_meV_per_atom": 13, "magnetic_order": "none"}, "notes_on_the_results": {"notes": ["Every transition is moved up by 0.76 eV, which makes the least direct gap 4.03 eV, as in HSE06. That is also its band gap.", "The transition across r²SCAN+rVV10's least direct gap, at Γ, is weak: its Kane energy 2|p|²/m is 0.22 eV, as a mean over polarisations (0.65 along a, 0.00 along b and 0.00 along c). That is summed over the 2 transitions within about 0.03 eV of the lowest. The first transition at that point whose mean Kane energy is 1 eV or more lies 0.13 eV higher.", "Some polarisation reaches 1 per μm at 4.14 eV, and at 4.28 eV all of them do, a spread of 0.14 eV. By axis, it is first reached at 4.28 eV along a, 4.20 eV along b and 4.14 eV along c.", "Up to 11 eV, the mean ε₂, smoothed by 0.1 eV, has peaks of 1.1 at 4.5 eV and 7.5 at 7.2 eV.", "The onsets share the error of HSE06's gap. In our tests on crystals other than halides to which it gave 4 to 6 eV, HSE06 missed 14 measured band gaps by 0.4 eV on average, nearly always too narrow, and 28 edges of absorption by as much, either way."]}, "run_times": {"this_property": ["HSE06 single point with band energies (16 atoms, 15 k-points, bands at 7 k-points): 40 s on 16 vCPUs (Intel Xeon).", "r²SCAN+rVV10 single point with independent-particle optics (16 atoms, 48 k-points, 24-point k-mesh for the optics, 147 bands, k·p interpolation between the k-points): 2.8 min on 4 vCPUs (Intel Xeon).", "r²SCAN+rVV10 single point with independent-particle optics (16 atoms, 48 k-points, 1 k-point for the optics, 34 empty bands): 79 s on 4 vCPUs (Intel Xeon).", "Together these used 27 vCPU-minutes."]}}